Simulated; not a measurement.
{"formula": "AuSb(PO4)2", "space_group": "C2/m", "property": "dielectric response", "method": {"name": "r²SCAN perturbation theory, at 0 K", "program": "dft"}, "notes": ["The indices and the reflectance, at normal incidence, hold well below the gap and above the vibrations, and the polarisability is by Clausius and Mossotti's relation. A single permittivity is a mean over directions, and the single index and the reflectance follow from the mean electronic permittivity. The principal indices are listed lowest first, and the birefringence is their spread.", "Tensors have x along a and y in the plane of a and b, and a Born tensor is that of the atom at its site's listed position, with a row for each direction of the field. An element's sites are numbered in the structure's order.", "The listed frequencies are harmonic, at Γ and transverse, with each degenerate set given once, and a negative one is imaginary. Stability away from Γ wasn't calculated.", "The values leave out spin–orbit coupling.", "The remaining notes are on the crystal's structure and ground state.", "In our tests on compounds of Rh, Ir, Pd, Pt or Au with oxygen or a halogen, the gap in r²SCAN was typically 30 to 50% narrower than HSE06's, which may itself be too wide.", "With spin–orbit coupling a gap in r²SCAN is usually too narrow, so it needn't be nearer the real one than the gap without."], "caution": "Some of these results are doubtful; see the notes after them.", "structure": {"cell": {"a": 8.319, "b": 5.212, "c": 8.458, "beta": 100.99}, "sites": [["Au", "2a", 0, 0, 0], ["Sb", "2c", 0, 0, 0.5], ["P", "4i", 0.3169, 0, 0.3076], ["O", "4i", 0.2174, 0, 0.4446], ["O", "4i", 0.2245, 0, 0.1393], ["O", "8j", 0.0688, 0.2614, 0.6654]], "relaxed_in": "r²SCAN", "starting_structure": "a calculated one from the Alexandria database"}, "values": {"static_permittivity": null, "electronic_permittivity": 2.9, "ionic_permittivity": null, "refractive_index": 1.7, "principal_refractive_indices": [1.649, 1.667, 1.788], "birefringence": 0.139, "reflectance_below_the_gap": 0.068, "electronic_polarisability_Å3_per_formula_unit": 16.6, "static_permittivity_tensor": null, "electronic_permittivity_tensor": [[2.93, 0, 0.24], [0, 2.78, 0], [0.24, 0, 2.98]], "born_charges_e": [{"site": "Au", "mean": 0.91, "tensor": [[1.28, 0, 0.71], [0, 0.14, 0], [0.78, 0, 1.32]]}, {"site": "Sb", "mean": 4.97, "tensor": [[5.18, 0, 0.72], [0, 5.38, 0], [-0.59, 0, 4.34]]}, {"site": "P", "mean": 3.97, "tensor": [[3.99, 0, -0.09], [0, 4.09, 0], [0.64, 0, 3.83]]}, {"site": "O1", "mean": -1.78, "tensor": [[-2.58, 0, 0.99], [0, -1.09, 0], [0.77, 0, -1.66]]}, {"site": "O2", "mean": -1.46, "tensor": [[-1.43, 0, -0.95], [0, -0.73, 0], [-0.82, 0, -2.21]]}, {"site": "O3", "mean": -1.84, "tensor": [[-1.6, -0.95, -0.33], [-0.89, -2.51, -0.49], [-0.34, -0.67, -1.4]]}], "infrared_active_frequencies_cm-1": [69, 76, 124, 137, 201, 245, 277, 307, 393, 441, 451, 533, 578, 649, 974, 998, 1049, 1210], "permittivity_that_each_adds": null, "other_optical_frequencies_cm-1": [-79, 152, 175, 238, 265, 377, 433, 471, 529, 550, 650, 925, 958, 1061, 1282], "highest_polar_longitudinal_frequency_cm-1": 1289}, "ground_state": {"method": "r²SCAN", "program": "dft", "energy_above_hull_meV_per_atom": 30, "magnetic_order": "none"}, "notes_on_the_results": {"notes": ["The static permittivity is too unsure to count as a result. A vibration at Γ is imaginary, at 79i cm⁻¹, so in r²SCAN the crystal would distort, unless zero-point motion or heat holds it. The ions' response holds only at a minimum. Moving the atoms along the vibration at 79i cm⁻¹ would lower the space group to P-1. As calculated, the static permittivity would be 6.27 along b, and from 4.45 to 5.56 in the plane of a and c, with a mean of 5.43.", "The lowest optical vibration's kinetic energy is 100% O, and the highest one's 62% O and 38% P.", "By site, the lowest vibration's kinetic energy is 76% O3 and 22% O2.", "The structure's symmetry forbids piezoelectricity."], "on_the_method": {"known_error": "In our tests against measurements, in r²SCAN, electronic permittivities under 5, in transition metals' compounds, were typically 10% off (4 crystals)."}}, "run_times": {"this_property": ["r²SCAN DFPT Γ-point phonons, permittivity and Born charges with their ground state (12 atoms, 96 k-points, further k-points of its own for the field's response): 38 s on 16 vCPUs (AMD EPYC)."]}}